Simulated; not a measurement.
{"material": "amorphous SiO₂/largely crystalline HfO₂ with an oxide layer of 50% Ti and 50% U", "family": "dipole layers between amorphous silica and largely crystalline hafnia", "design": {"dopant": "U", "codopant": "Ti", "share": 50}, "added_cations_1e14_per_cm2": {"Ti": 3.63, "U": 3.63}, "method": "Learned potentials made this structure. NEP89 quenched the two films, and PET-MAD relaxed them, and then, with every mass set to 25 u, melted the middle of the stack at 5000 K, held it at 3200 K for 4.5 ps, cooled it to 1400 K in 9 ps and then to 100 K, and relaxed it. r²SCAN at 500 eV (PAW, Γ point, dipole correction) then relaxed it for up to 12 steps, towards 0.12 eV/Å. Atoms tagged 0 stayed where the potentials put them, and those tagged 2 moved as one body. The undoped stacks' and crystalline oxides' values were calculated beforehand in the DFT code, with the same PAW files. A threshold shift is the vacuum step of a blank, which is the same stack with a layer of HfO₂, less this stack's.", "check_against_measurements": "This method missed its check: for six elements, differences between mean shifts were 0.32 V off, where 0.25 was allowed and predicting no change gives 0.44. That supports a large change's direction, and not its size. The other quantities are unchecked. Measured with Ti alone, in other stacks: about +0.25 V for 1 nm of its oxide (Maeng et al., Applied Physics Letters 96, 082905, 2010). No measured shift was compared for U.", "limits": "There is no silicon channel, gate metal or fixed charge, and the layer was put at the interface by hand. The potentials have no explicit long-range electrostatics. PET-MAD's energies favour large dipoles more than r²SCAN's do, so it probably exaggerates differences between layers. The slab's free faces can set its gap. The melt's height is fixed by an assumed volume for each oxide, which the added thickness mostly repeats.", "note": "This is one small glass. Its step scatters from glass to glass by 0.6 to 1.2 V, depending on the layer, so only the mean of many is a prediction. A state's shares are as the DFT code divides it among the atoms, and another division would give other shares.", "zero_of_the_shifts": "The blank only adds HfO₂ to HfO₂, which should shift nothing, yet its vacuum step lies 0.26 ± 0.05 V from that of the stack with no layer, for an unknown cause. So the zero of these shifts is unsure by about that much, and those from the blank were mostly more negative than the measured ones. This layer's mean shift is negative from the blank and positive from the stack with no layer, so the calculation doesn't show which way it moves a threshold.", "threshold_shift_of_all_cells_V": {"mean": -0.193, "standard_error": 0.068, "cells": 116, "mean_from_the_stack_with_no_layer": 0.072}, "r2SCAN": {"vacuum_step_hafnia_less_silica_eV": 0.549, "slab_gap_eV": 1.145, "highest_filled_state_shares": {"Si": 0.0, "O": 0.94, "Hf": 0.04, "Ti": 0.01, "U": 0.01}, "lowest_empty_state_shares": {"Si": 0.0, "O": 0.09, "Hf": 0.0, "Ti": 0.0, "U": 0.91}, "threshold_shift_V": -2.089, "largest_force_left_eV_per_angstrom": 0.087, "dopants": {"Ti": {"effective_coordination_number": 4.41, "oxygen_bond_angstrom": 1.881, "share_of_its_oxygens_on_Si": 0.06, "share_of_its_oxygens_on_Hf": 0.67}, "U": {"effective_coordination_number": 3.87, "oxygen_bond_angstrom": 1.964, "share_of_its_oxygens_on_Si": 0.5, "share_of_its_oxygens_on_Hf": 0.22}}, "Si_O_Si_bridges": 42, "oxygens_on_one_Si": 11, "O_O_bonds": 0}, "structure_from_the_learned_potentials": {"cell_angstrom": [10.5, 10.5, 30.0], "elements": "Si O Si O O O O Si Si Si O Si Si O O O O O Si O O O Si Si O O Si O O Si Si O Si O O O O O Si O O Si O O O O O Si Si O O O O Si Si O O O O O O Si Si O O O O Si O Si O O O Hf Hf O Hf Hf O Hf Hf O O O O O O O O O Hf Hf Hf O O O O O O O Hf Hf Hf Hf O O O O Hf O O O Hf O O Hf O O O O O Hf O O O O O Hf O O O O Hf O Hf Hf Hf Hf O O O O O Hf Ti O O O O O Ti O O O O O Ti O U O U Ti U O O O O O O O O U", "tags": "1111100100001101100111010101011000010011100001010010110000011100101110112221112112112111112221111212111212121111121222121121221211121111121112211111111111111111111111111111", "positions_angstrom": [[6.392, 6.653, 9.742], [0.805, 9.124, 16.146], [1.153, 4.101, 10.657], [2.031, 3.714, 11.934], [7.141, 0.791, 9.52], [4.228, 0.771, 6.007], [3.615, 0.023, 8.362], [10.199, 6.487, 10.13], [8.544, 1.323, 6.123], [1.654, 8.799, 6.627], [7.317, 7.693, 6.104], [6.32, 3.353, 6.159], [8.726, 3.955, 10.666], [7.957, 3.34, 9.389], [10.498, 6.438, 8.548], [6.405, 7.669, 10.994], [8.894, 5.58, 10.503], [3.289, 8.769, 6.458], [4.272, 9.977, 6.976], [8.751, 9.902, 14.276], [10.222, 3.377, 10.771], [5.223, 1.962, 15.684], [1.027, 1.058, 5.838], [6.711, 2.328, 9.133], [3.034, 5.487, 8.024], [5.473, 2.716, 10.137], [7.544, 6.204, 6.747], [9.967, 7.968, 10.63], [8.376, 9.32, 7.987], [5.22, 4.102, 10.889], [8.157, 2.508, 13.313], [3.107, 3.1, 7.133], [0.102, 6.146, 6.968], [7.594, 2.522, 5.574], [7.888, 10.376, 5.707], [4.799, 7.041, 13.259], [9.104, 5.886, 6.44], [1.35, 9.315, 8.169], [1.806, 3.125, 13.448], [9.8, 10.492, 9.857], [1.016, 5.744, 10.744], [2.081, 4.222, 7.668], [1.308, 1.248, 7.444], [0.946, 4.78, 6.661], [2.177, 1.953, 5.06], [0.646, 9.731, 12.161], [8.712, 1.345, 7.767], [7.616, 10.135, 13.12], [7.343, 9.203, 6.707], [6.665, 4.953, 6.166], [4.184, 1.268, 12.57], [1.139, 9.95, 5.58], [7.5, 3.388, 14.499], [3.798, 5.903, 9.292], [8.544, 0.18, 8.891], [5.803, 9.532, 7.099], [6.145, 2.661, 7.637], [0.892, 7.412, 6.319], [7.179, 6.339, 8.326], [7.97, 3.448, 11.986], [1.603, 3.741, 9.133], [9.905, 9.501, 11.168], [2.012, 0.276, 8.555], [4.918, 3.121, 5.322], [3.799, 4.848, 10.444], [10.025, 1.533, 5.478], [1.994, 0.641, 10.131], [5.372, 8.198, 12.272], [6.287, 5.17, 10.355], [3.613, 2.255, 5.833], [4.85, 7.034, 9.129], [2.674, 9.928, 14.106], [2.078, 9.546, 23.091], [9.084, 7.875, 24.221], [0.345, 5.438, 22.613], [8.445, 7.863, 16.514], [9.147, 2.472, 21.839], [10.359, 7.78, 17.421], [9.094, 4.448, 23.119], [0.19, 4.614, 19.244], [5.49, 7.19, 20.185], [7.335, 6.63, 24.349], [7.369, 8.454, 20.838], [7.392, 3.486, 21.623], [5.582, 1.482, 23.796], [8.159, 6.259, 13.952], [7.068, 0.92, 21.751], [0.315, 0.729, 18.49], [3.648, 6.032, 20.643], [4.063, 8.55, 20.268], [3.825, 0.147, 23.628], [7.326, 0.146, 23.64], [5.582, 7.883, 24.215], [3.324, 10.388, 17.528], [3.808, 3.636, 21.549], [2.076, 4.664, 18.344], [6.042, 7.212, 15.936], [3.837, 9.069, 24.931], [7.534, 5.185, 17.317], [9.085, 1.478, 23.811], [3.423, 0.666, 19.396], [9.206, 1.874, 18.073], [7.275, 10.226, 19.978], [3.845, 5.441, 22.611], [5.608, 3.01, 20.036], [2.084, 1.482, 23.793], [10.4, 3.564, 17.444], [2.073, 6.976, 22.415], [3.779, 3.946, 19.343], [3.853, 1.1, 21.765], [0.219, 8.629, 21.048], [5.454, 0.382, 19.398], [2.105, 2.534, 22.012], [5.595, 4.455, 23.108], [7.424, 5.887, 20.588], [0.324, 0.144, 23.638], [5.575, 6.975, 22.409], [3.834, 6.628, 24.352], [5.947, 10.08, 16.303], [0.33, 9.064, 24.94], [3.578, 8.104, 15.828], [5.868, 1.206, 17.528], [7.324, 9.068, 24.94], [8.961, 0.977, 20.212], [2.094, 4.452, 23.11], [0.335, 6.624, 24.358], [5.558, 4.93, 15.09], [7.35, 5.439, 22.611], [0.406, 1.02, 21.766], [7.214, 2.705, 17.873], [7.683, 0.229, 18.056], [5.584, 9.548, 23.079], [1.31, 4.691, 16.232], [0.437, 6.057, 20.718], [7.035, 4.179, 19.339], [9.16, 7.444, 20.397], [5.57, 2.564, 22.057], [2.081, 7.878, 24.22], [1.972, 9.991, 20.096], [7.112, 1.215, 13.146], [0.368, 3.572, 21.406], [9.087, 6.972, 22.413], [9.078, 9.542, 23.094], [2.148, 7.877, 20.444], [0.11, 10.32, 20.032], [9.044, 3.461, 19.639], [8.434, 9.757, 11.78], [6.321, 9.188, 13.158], [6.273, 8.233, 18.591], [4.167, 2.367, 18.125], [4.406, 6.61, 15.08], [1.459, 1.119, 15.709], [0.81, 3.887, 14.446], [3.23, 3.211, 14.224], [5.203, 4.073, 12.464], [2.996, 5.58, 15.589], [6.764, 8.632, 16.917], [9.553, 6.233, 18.726], [10.482, 0.415, 14.844], [2.378, 2.366, 19.962], [7.783, 5.764, 15.614], [2.655, 9.596, 16.044], [5.25, 3.055, 14.191], [5.368, 5.352, 18.97], [9.59, 1.882, 13.488], [1.466, 7.615, 18.6], [9.284, 1.293, 16.142], [0.036, 6.141, 16.206], [4.103, 8.983, 11.624], [9.405, 8.971, 19.019], [1.484, 1.571, 13.125], [2.72, 0.093, 12.195]]}, "structure_after_r2SCAN": {"cell_angstrom": [10.5, 10.5, 30.0], "elements": "Si O Si O O O O Si Si Si O Si Si O O O O O Si O O O Si Si O O Si O O Si Si O Si O O O O O Si O O Si O O O O O Si Si O O O O Si Si O O O O O O Si Si O O O O Si O Si O O O Hf Hf O Hf Hf O Hf Hf O O O O O O O O O Hf Hf Hf O O O O O O O Hf Hf Hf Hf O O O O Hf O O O Hf O O Hf O O O O O Hf O O O O O Hf O O O O Hf O Hf Hf Hf Hf O O O O O Hf Ti O O O O O Ti O O O O O Ti O U O U Ti U O O O O O O O O U", "tags": "1111100100001101100111010101011000010011100001010010110000011100101110112221112112112111112221111212111212121111121222121121221211121111121112211111111111111111111111111111", "positions_angstrom": [[6.382, 6.593, 9.735], [0.679, 8.794, 15.947], [1.157, 4.03, 10.655], [2.048, 3.585, 11.902], [7.123, 0.767, 9.496], [4.228, 0.771, 6.007], [3.615, 0.023, 8.362], [10.19, 6.421, 10.133], [8.544, 1.323, 6.123], [1.654, 8.799, 6.627], [7.317, 7.693, 6.104], [6.32, 3.353, 6.159], [8.729, 3.879, 10.677], [7.943, 3.297, 9.396], [10.498, 6.438, 8.548], [6.424, 7.576, 10.998], [8.89, 5.505, 10.5], [3.289, 8.769, 6.458], [4.272, 9.977, 6.976], [8.621, 9.646, 14.21], [10.226, 3.304, 10.748], [5.203, 1.629, 15.534], [1.027, 1.058, 5.838], [6.687, 2.305, 9.133], [3.034, 5.487, 8.024], [5.426, 2.668, 10.109], [7.544, 6.204, 6.747], [9.948, 7.909, 10.604], [8.376, 9.32, 7.987], [5.18, 4.047, 10.882], [8.184, 2.335, 13.275], [3.107, 3.1, 7.133], [0.102, 6.146, 6.968], [7.594, 2.522, 5.574], [7.888, 10.376, 5.707], [4.78, 6.839, 13.176], [9.104, 5.886, 6.44], [1.35, 9.315, 8.169], [1.835, 2.93, 13.393], [9.775, 10.465, 9.879], [1.004, 5.673, 10.75], [2.081, 4.222, 7.668], [1.308, 1.248, 7.444], [0.946, 4.78, 6.661], [2.177, 1.953, 5.06], [0.508, 9.638, 12.22], [8.712, 1.345, 7.767], [7.519, 9.983, 13.064], [7.343, 9.203, 6.707], [6.665, 4.953, 6.166], [4.174, 1.102, 12.501], [1.139, 9.95, 5.58], [7.563, 3.182, 14.497], [3.793, 5.885, 9.299], [8.544, 0.18, 8.891], [5.803, 9.532, 7.099], [6.145, 2.661, 7.637], [0.892, 7.412, 6.319], [7.179, 6.339, 8.326], [7.982, 3.33, 11.985], [1.604, 3.71, 9.118], [9.82, 9.426, 11.163], [2.012, 0.276, 8.555], [4.918, 3.121, 5.322], [3.773, 4.816, 10.435], [10.025, 1.533, 5.478], [1.961, 0.605, 10.13], [5.326, 8.034, 12.238], [6.251, 5.098, 10.312], [3.613, 2.255, 5.833], [4.852, 7.003, 9.115], [2.668, 9.668, 13.933], [1.998, 9.032, 22.94], [9.004, 7.361, 24.071], [0.265, 4.924, 22.462], [8.364, 7.502, 16.382], [9.05, 1.976, 21.744], [10.27, 7.432, 17.312], [9.014, 3.935, 22.968], [0.099, 4.192, 19.115], [5.417, 6.734, 20.055], [7.255, 6.116, 24.198], [7.264, 7.976, 20.723], [7.318, 2.97, 21.502], [5.502, 0.969, 23.645], [8.011, 6.047, 13.858], [7.01, 0.397, 21.595], [0.206, 0.238, 18.314], [3.583, 5.478, 20.49], [3.966, 8.043, 20.178], [3.745, -0.367, 23.478], [7.246, -0.367, 23.489], [5.502, 7.369, 24.064], [3.17, 9.947, 17.484], [3.732, 3.108, 21.442], [2.008, 4.273, 18.233], [5.967, 6.871, 15.868], [3.757, 8.555, 24.781], [7.497, 4.792, 17.177], [9.005, 0.965, 23.661], [3.361, 0.26, 19.368], [9.145, 1.468, 17.952], [7.223, 9.724, 19.781], [3.765, 4.928, 22.461], [5.53, 2.621, 19.886], [2.004, 0.969, 23.643], [10.379, 3.145, 17.309], [1.993, 6.462, 22.264], [3.703, 3.548, 19.256], [3.77, 0.582, 21.588], [0.117, 8.185, 20.902], [5.401, -0.042, 19.261], [2.002, 2.055, 21.89], [5.515, 3.941, 22.958], [7.352, 5.401, 20.436], [0.244, -0.369, 23.488], [5.495, 6.461, 22.258], [3.754, 6.114, 24.201], [5.717, 9.692, 16.188], [0.25, 8.551, 24.789], [3.476, 7.854, 15.632], [5.755, 0.824, 17.406], [7.244, 8.554, 24.789], [8.871, 0.559, 20.016], [2.014, 3.939, 22.959], [0.255, 6.11, 24.207], [5.476, 4.571, 14.996], [7.27, 4.925, 22.46], [0.307, 0.542, 21.622], [7.156, 2.258, 17.711], [7.589, -0.253, 17.817], [5.504, 9.034, 22.929], [1.276, 4.378, 16.175], [0.375, 5.606, 20.578], [6.948, 3.769, 19.132], [9.048, 6.978, 20.274], [5.51, 2.054, 21.904], [2.001, 7.364, 24.069], [1.891, 9.552, 19.987], [7.078, 1.087, 13.097], [0.269, 3.088, 21.252], [9.008, 6.458, 22.263], [8.998, 9.028, 22.943], [2.026, 7.438, 20.328], [0.026, 9.882, 19.9], [8.952, 3.056, 19.446], [8.317, 9.645, 11.699], [6.193, 9.092, 13.114], [6.217, 7.88, 18.491], [4.074, 1.918, 18.007], [4.324, 6.381, 15.006], [1.452, 0.699, 15.589], [0.775, 3.625, 14.357], [3.228, 2.988, 14.216], [5.157, 3.961, 12.443], [2.942, 5.321, 15.545], [6.705, 8.36, 16.835], [9.487, 5.837, 18.586], [10.435, 0.098, 14.67], [2.284, 1.938, 19.836], [7.747, 5.472, 15.511], [2.526, 9.329, 15.976], [5.258, 2.789, 14.098], [5.298, 4.943, 18.776], [9.585, 1.618, 13.359], [1.378, 7.243, 18.453], [9.297, 0.985, 15.968], [-0.053, 5.787, 16.104], [4.065, 8.788, 11.519], [9.248, 8.544, 18.917], [1.539, 1.373, 13.052], [2.717, -0.104, 12.117]]}, "run_times": ["melt and quench of 2 cells with the learned potential PET-MAD, 64 runs (172 atoms): 2,239 to 7,518 s each on 4 vCPUs (AMD EPYC, Intel Xeon).", "r²SCAN relaxation, 127 runs (172 atoms): 419 to 7,161 s each on 16 vCPUs (AMD EPYC, Intel Xeon).", "HSE06 single point, 3 runs (172 atoms): 728 to 854 s each on 16 vCPUs (AMD EPYC)."]}